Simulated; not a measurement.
{"formula": "Ru2CrSi", "space_group": "P4/mmm", "property": "band gap", "method": {"name": "HSE06, without phonons or spin–orbit coupling", "program": "dft", "known_error": "In our tests HSE06 closed several narrow gaps, of up to 0.3 eV, and an optical one of 0.75 eV. A zero can also be false where the real crystal has a lower symmetry."}, "notes": ["The remaining notes are on the crystal's structure and ground state.", "r²SCAN puts the magnetic metals Cr, Fe and Co too low in energy beside many of their compounds, so one that has been made can seem unstable, most of all where that element is among its competing phases.", "r²SCAN can give a metal moments that are too large, or that the real one lacks, and can choose the wrong order."], "values": {"band_gap_eV": 0.0}, "structure": {"cell": {"a": 4.164, "c": 2.951}, "sites": [["Ru", "2e", 0, 0.5, 0.5], ["Cr", "1a", 0, 0, 0], ["Si", "1c", 0.5, 0.5, 0]], "relaxed_in": "r²SCAN", "starting_structure": "a calculated one from the Open Quantum Materials Database"}, "ground_state": {"method": "r²SCAN", "program": "dft", "energy_above_hull_meV_per_atom": 103, "band_gap_eV": 0.0, "magnetic_order": "antiferromagnetic"}, "notes_on_the_results": {"notes": ["The remaining notes are on the crystal's structure and ground state.", "The crystal lies 103 meV per atom above another structure of this formula, one from the Materials Project in space group Fm-3m."]}, "run_times": {"this_property": ["HSE06 single point with band energies (8 atoms, 6×6×6 k-mesh, bands at 2 k-points, spin-polarised): 23 s on 16 vCPUs (AMD EPYC).", "HSE06 single point (8 atoms, 6×6×6 k-mesh, spin-polarised): 17 s on 16 vCPUs (AMD EPYC).", "Together these used 11 vCPU-minutes."]}}